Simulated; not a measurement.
{"series": "Permittivity and gap: perovskite ATiO₃ with 1 Si for Ti in 8 formula units, stress-free", "what_changes": "A", "about": "These values are gathered from the members' own records, and the series may have further members that aren't given here. A pair of members is compared in the methods that have both. The methods disagree on it if two put it in opposite orders, each by more than any stated margin, and it's otherwise too close to tell if one is within that margin. Signs are counted likewise. A percentage is null where the mean size is within the margin. Agreement between methods doesn't show that they're right.", "quantities": [{"quantity": "1000 over the mean static permittivity", "methods_and_checks": [{"for": ["Ba"], "about": "DFT in VASP at 0 K, in small ordered cells, from structures that the learned potential PET-MAD proposed. Each functional has its own relaxations. A ferroelectric cell's permittivity is that of one frozen domain. So a dopant or strain that makes it more polar can lower it here, and yet raise it at room temperature, by bringing the Curie point nearer. No such permittivity has a check against measurements. Of the checks against measurements that bear on such cells, r²SCAN+rVV10 passed 2 and missed 3, as the members' records say. It missed the check of changes with doping and alloying. A doped cell is one arrangement in one shape of cell, either of which can decide the sign of a change."}, {"for": ["Ca"], "about": "DFT in VASP at 0 K, in small ordered cells, from structures that the learned potential PET-MAD proposed. Each functional has its own relaxations. A ferroelectric cell's permittivity is that of one frozen domain. So a dopant or strain that makes it more polar can lower it here, and yet raise it at room temperature, by bringing the Curie point nearer. No such permittivity has a check against measurements. Of the checks against measurements that bear on such cells, r²SCAN+rVV10 passed 2 and missed 3, as the members' records say. It missed the check of changes with doping and alloying. A doped cell is one arrangement in one shape of cell, either of which can decide the sign of a change. Undoped CaTiO₃'s permittivity in r²SCAN+rVV10 is about 290 to 590 along its axes, against a measured 170 at room temperature (quoted by Železný and others)."}, {"for": ["Sr"], "about": "DFT in VASP at 0 K, in small ordered cells, from structures that the learned potential PET-MAD proposed. Each functional has its own relaxations. A ferroelectric cell's permittivity is that of one frozen domain. So a dopant or strain that makes it more polar can lower it here, and yet raise it at room temperature, by bringing the Curie point nearer. No such permittivity has a check against measurements. Of the checks against measurements that bear on such cells, r²SCAN+rVV10 passed 2 and missed 3, as the members' records say. It missed the check of changes with doping and alloying. A doped cell is one arrangement in one shape of cell, either of which can decide the sign of a change. Undoped SrTiO₃ is slightly ferroelectric here in r²SCAN+rVV10 and PBEsol, but not in the LDA, so a change that undoes this can raise its permittivity. The real crystal isn't polar even when cold, because of its ions' quantum motion, which is left out here."}], "members": [{"member": "Ba", "note": "By formal charges, its ions' shifts give a polarisation in µC/cm² of 33 in r²SCAN+rVV10, 24.6 in PBEsol and 14.6 in the LDA. The perovskite cell ends in another form in r²SCAN+rVV10 than in PBEsol and the LDA, so their values are for different structures, in which some distances differ by about 0.7 Å or more, even at one volume. Its own record lists a doubt.", "r²SCAN+rVV10": 25.9, "PBEsol": 9.7, "LDA": 8.4}, {"member": "Ca", "note": "Its own record lists a doubt.", "r²SCAN+rVV10": 5.6, "PBEsol": 4.1, "LDA": 9.1}, {"member": "Sr", "note": "Its own record lists a doubt.", "r²SCAN+rVV10": 3.0, "PBEsol": 1.5, "LDA": 5.0}], "agreement": {"margin": 0.3, "all methods": {"on_each_member's_sign": {"agree": 3, "disagree": 0}, "on_each_pair's_order": {"agree": 2, "disagree": 1}}, "PBEsol against r²SCAN+rVV10": {"on_each_member's_sign": {"agree": 3, "disagree": 0}, "on_each_pair's_order": {"agree": 3, "disagree": 0}, "mean_difference": -6.4, "mean_absolute_difference_as_percent_of_the_mean_size": 55.7, "mean_absolute_difference_in_changes_between_members_as_percent_of_their_mean_size": 64.2}, "LDA against r²SCAN+rVV10": {"on_each_member's_sign": {"agree": 3, "disagree": 0}, "on_each_pair's_order": {"agree": 2, "disagree": 1}, "mean_difference": -4.0, "mean_absolute_difference_as_percent_of_the_mean_size": 66.7, "mean_absolute_difference_in_changes_between_members_as_percent_of_their_mean_size": 91.7}}}, {"quantity": "the permittivity between fields of ±1 MV/cm along the most polarisable axis", "methods_and_checks": ["DFT in VASP at 0 K, in small ordered cells, from structures that the learned potential PET-MAD proposed. Each functional has its own relaxations. Of the checks against measurements that bear on such cells, r²SCAN+rVV10 passed none and missed 1, as the members' records say. A doped cell is one arrangement in one shape of cell, either of which can decide the sign of a change."], "members": [{"member": "Ba", "note": "The field switches it in PBEsol and the LDA. The perovskite cell ends in another form in r²SCAN+rVV10 than in PBEsol and the LDA, so their values are for different structures, in which some distances differ by about 0.7 Å or more, even at one volume. Its own record lists a doubt.", "r²SCAN+rVV10": 64.9, "PBEsol": 212.0, "LDA": 232.0}, {"member": "Ca", "note": "Its own record lists a doubt.", "r²SCAN+rVV10": 129.0, "PBEsol": 139.0, "LDA": 99.1}, {"member": "Sr", "note": "Its own record lists a doubt.", "r²SCAN+rVV10": 174.0, "PBEsol": 194.0, "LDA": 146.0}], "agreement": {"margin": 4.4, "all methods": {"on_each_member's_sign": {"agree": 3, "disagree": 0}, "on_each_pair's_order": {"agree": 1, "disagree": 2}}, "PBEsol against r²SCAN+rVV10": {"on_each_member's_sign": {"agree": 3, "disagree": 0}, "on_each_pair's_order": {"agree": 1, "disagree": 2}, "mean_difference": 59.0, "mean_absolute_difference_as_percent_of_the_mean_size": 48.1, "mean_absolute_difference_in_changes_between_members_as_percent_of_their_mean_size": 125.7}, "LDA against r²SCAN+rVV10": {"on_each_member's_sign": {"agree": 3, "disagree": 0}, "on_each_pair's_order": {"agree": 1, "disagree": 2}, "mean_difference": 36.4, "mean_absolute_difference_as_percent_of_the_mean_size": 61.2, "mean_absolute_difference_in_changes_between_members_as_percent_of_their_mean_size": 180.6}}}, {"quantity": "the gap, in eV", "methods_and_checks": ["DFT in VASP at 0 K, in small ordered cells, from structures that the learned potential PET-MAD proposed. Each functional has its own relaxations, but for the hybrids and any G₀W₀, which are on the r²SCAN+rVV10 structures. Of the checks against measurements that bear on such cells, HSE06 passed 1 and missed none, as the members' records say. A doped cell is one arrangement in one shape of cell, either of which can decide the sign of a change."], "members": [{"member": "Ba", "note": "The perovskite cell ends in another form in r²SCAN+rVV10 than in PBEsol and the LDA, so their values are for different structures, in which some distances differ by about 0.7 Å or more, even at one volume. Its own record lists a doubt.", "r²SCAN+rVV10": 2.82, "PBEsol": 1.88, "LDA": 1.91, "HSE06": 3.96, "dielectric-dependent hybrid": 4.1}, {"member": "Ca", "note": "Its own record lists a doubt.", "r²SCAN+rVV10": 2.74, "PBEsol": 2.38, "LDA": 2.41, "HSE06": 3.9, "dielectric-dependent hybrid": 3.87}, {"member": "Sr", "note": "Its own record lists a doubt.", "r²SCAN+rVV10": 2.25, "PBEsol": 1.89, "LDA": 1.91, "HSE06": 3.36, "dielectric-dependent hybrid": 3.33}], "agreement": {"margin": 0.02, "all methods": {"on_each_member's_sign": {"agree": 3, "disagree": 0}, "on_each_pair's_order": {"agree": 1, "disagree": 1, "too_close_to_tell": 1}}, "PBEsol against r²SCAN+rVV10": {"on_each_member's_sign": {"agree": 3, "disagree": 0}, "on_each_pair's_order": {"agree": 1, "disagree": 1, "too_close_to_tell": 1}, "mean_difference": -0.553, "mean_absolute_difference_as_percent_of_the_mean_size": 21.3, "mean_absolute_difference_in_changes_between_members_as_percent_of_their_mean_size": 101.8}, "LDA against r²SCAN+rVV10": {"on_each_member's_sign": {"agree": 3, "disagree": 0}, "on_each_pair's_order": {"agree": 1, "disagree": 1, "too_close_to_tell": 1}, "mean_difference": -0.527, "mean_absolute_difference_as_percent_of_the_mean_size": 20.2, "mean_absolute_difference_in_changes_between_members_as_percent_of_their_mean_size": 101.8}, "HSE06 against r²SCAN+rVV10": {"on_each_member's_sign": {"agree": 3, "disagree": 0}, "on_each_pair's_order": {"agree": 3, "disagree": 0}, "mean_difference": 1.14, "mean_absolute_difference_as_percent_of_the_mean_size": 43.7, "mean_absolute_difference_in_changes_between_members_as_percent_of_their_mean_size": 8.8}, "dielectric-dependent hybrid against r²SCAN+rVV10": {"on_each_member's_sign": {"agree": 3, "disagree": 0}, "on_each_pair's_order": {"agree": 3, "disagree": 0}, "mean_difference": 1.16, "mean_absolute_difference_as_percent_of_the_mean_size": 44.7, "mean_absolute_difference_in_changes_between_members_as_percent_of_their_mean_size": 35.1}}}]}